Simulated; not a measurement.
{"series": "A molecule breaks one of its bonds on a bare surface (the surface: a free monolayer of MoS₂, with one top S in 16 missing)", "what_changes": "the etchant", "about": "These values are gathered from the members' own records, and the series may have further members that aren't given here. A pair of members is compared in the methods that have both. The methods disagree on it if two put it in opposite orders, each by more than any stated margin, and it's otherwise too close to tell if one is within that margin. Signs are counted likewise. A percentage is null where the mean size is within the margin. Agreement between methods doesn't show that they're right.", "quantities": [{"quantity": "the barrier from the lowest earlier minimum on the surface to the saddle, in eV", "methods_and_checks": ["Plane-wave PAW DFT on slabs in VASP 6.6.1, with no zero-point terms. A learned potential proposed the structures, r²SCAN+rVV10 converged them, and any other method is a single point on those. This sort of step hasn't been checked against measurements. Where 17 saddles from the same search were set against experiments, mostly for small molecules on silicon and metals, r²SCAN+rVV10's energy from the gas was off by 0.38 eV on average (70% of their mean size), and too low in 16. These checks, and any counts of repeated searches, are from calculations in our DFT code, another code. The quickest 26 of 28 steps that were searched afresh in both codes had the same sort of outcome, though in one a search found only a part of the path. Their r²SCAN+rVV10 barriers and other energies differed by a mean 0.018 eV (under 2%), and by at most 0.05 eV but for two reaction energies (0.13 and 0.28 eV), whose searches probably found different products. The other 2 weren't compared. RPBE has no dispersion term, so can put a state that dispersion binds, as it does a large adsorbed molecule, far too high. The methods' agreement is therefore also counted without it."], "members": [{"member": "Br₂", "note": "A path with no barrier was found. At the path's end the molecule's bond is only stretched, by 30%. Its full parting wasn't followed, and may have a barrier, and a much lower product."}, {"member": "CF₃I", "note": "No saddle was found, and the barrier is unknown."}, {"member": "CH₃Cl", "r²SCAN+rVV10": 0.79, "HSE06-D3(BJ)": 0.78, "rev-vdW-DF2": 0.65, "RPBE": 1.36}, {"member": "CH₃F", "note": "Its path leads to CH₃ (near the surface, with no covalent bond to it) + F (on 2 Mo), in a form 0.51 eV above the lowest product found in r²SCAN+rVV10. The barrier to that one wasn't calculated.", "r²SCAN+rVV10": 0.96, "HSE06-D3(BJ)": 1.27, "rev-vdW-DF2": 0.9, "RPBE": 1.43}, {"member": "COF₂", "r²SCAN+rVV10": 1.6, "HSE06-D3(BJ)": 2.07, "rev-vdW-DF2": 1.39, "RPBE": 1.86}, {"member": "ClF₃", "note": "A path with no barrier was found."}, {"member": "Cl₂", "note": "A path with no barrier was found."}, {"member": "F₂", "note": "A path with no barrier was found."}, {"member": "NF₃", "note": "Its own record lists a doubt.", "r²SCAN+rVV10": 0.27, "HSE06-D3(BJ)": 0.59, "rev-vdW-DF2": 0.16, "RPBE": 0.44}, {"member": "O₂", "note": "Its own record lists a doubt. Its path leads to O (on 1 Mo and 1 S) + O (on 3 Mo), in a form 0.99 eV above the lowest product found in r²SCAN+rVV10. The barrier to that one wasn't calculated.", "r²SCAN+rVV10": 1.05, "HSE06-D3(BJ)": 1.38, "rev-vdW-DF2": 0.88, "RPBE": 0.89}, {"member": "PF₃", "r²SCAN+rVV10": 1.46, "HSE06-D3(BJ)": 1.68, "rev-vdW-DF2": 1.33, "RPBE": 1.97}, {"member": "SF₄", "note": "Its own record lists a doubt.", "r²SCAN+rVV10": 0.62, "HSE06-D3(BJ)": 0.8, "rev-vdW-DF2": 0.61, "RPBE": 1.22}, {"member": "SF₆", "r²SCAN+rVV10": 0.91, "HSE06-D3(BJ)": 1.35, "rev-vdW-DF2": 0.53, "RPBE": 1.02}, {"member": "SOCl₂", "note": "Its own record lists a doubt.", "r²SCAN+rVV10": 0.23, "HSE06-D3(BJ)": 0.3, "rev-vdW-DF2": 0.12, "RPBE": 0.4}, {"member": "XeF₂", "note": "A path with no barrier was found."}], "agreement": {"margin": 0.03, "all methods but RPBE": {"on_each_member's_sign": {"agree": 9, "disagree": 0}, "on_each_pair's_order": {"agree": 30, "disagree": 3, "too_close_to_tell": 3}}, "all methods": {"on_each_member's_sign": {"agree": 9, "disagree": 0}, "on_each_pair's_order": {"agree": 27, "disagree": 8, "too_close_to_tell": 1}}, "HSE06-D3(BJ) against r²SCAN+rVV10": {"on_each_member's_sign": {"agree": 9, "disagree": 0}, "on_each_pair's_order": {"agree": 33, "disagree": 1, "too_close_to_tell": 2}, "mean_difference": 0.259, "mean_absolute_difference_as_percent_of_the_mean_size": 29.8, "mean_absolute_difference_in_changes_between_members_as_percent_of_their_mean_size": 34.0}, "rev-vdW-DF2 against r²SCAN+rVV10": {"on_each_member's_sign": {"agree": 9, "disagree": 0}, "on_each_pair's_order": {"agree": 33, "disagree": 2, "too_close_to_tell": 1}, "mean_difference": -0.147, "mean_absolute_difference_as_percent_of_the_mean_size": 16.7, "mean_absolute_difference_in_changes_between_members_as_percent_of_their_mean_size": 20.6}, "RPBE against r²SCAN+rVV10": {"on_each_member's_sign": {"agree": 9, "disagree": 0}, "on_each_pair's_order": {"agree": 29, "disagree": 7}, "mean_difference": 0.3, "mean_absolute_difference_as_percent_of_the_mean_size": 38.3, "mean_absolute_difference_in_changes_between_members_as_percent_of_their_mean_size": 53.6}}}, {"quantity": "the largest rise on the whole way from the reactants to the products, any desorption included, in eV", "methods_and_checks": ["Plane-wave PAW DFT on slabs in VASP 6.6.1, with no zero-point terms. A learned potential proposed the structures, r²SCAN+rVV10 converged them, and any other method is a single point on those. This sort of step hasn't been checked against measurements. Where 17 saddles from the same search were set against experiments, mostly for small molecules on silicon and metals, r²SCAN+rVV10's energy from the gas was off by 0.38 eV on average (70% of their mean size), and too low in 16. These checks, and any counts of repeated searches, are from calculations in our DFT code, another code. The quickest 26 of 28 steps that were searched afresh in both codes had the same sort of outcome, though in one a search found only a part of the path. Their r²SCAN+rVV10 barriers and other energies differed by a mean 0.018 eV (under 2%), and by at most 0.05 eV but for two reaction energies (0.13 and 0.28 eV), whose searches probably found different products. The other 2 weren't compared. RPBE has no dispersion term, so can put a state that dispersion binds, as it does a large adsorbed molecule, far too high. The methods' agreement is therefore also counted without it."], "members": [{"member": "Br₂", "note": "No saddle was found. At the path's end the molecule's bond is only stretched, by 30%. Its full parting wasn't followed, and may have a barrier, and a much lower product.", "r²SCAN+rVV10": 0.0}, {"member": "CF₃I", "note": "No saddle was found, and the barrier is unknown."}, {"member": "CH₃Cl", "r²SCAN+rVV10": 0.79, "HSE06-D3(BJ)": 0.78, "rev-vdW-DF2": 0.77, "RPBE": 1.51}, {"member": "CH₃F", "note": "Its path leads to CH₃ (near the surface, with no covalent bond to it) + F (on 2 Mo), in a form 0.51 eV above the lowest product found in r²SCAN+rVV10. The barrier to that one wasn't calculated.", "r²SCAN+rVV10": 0.96, "HSE06-D3(BJ)": 1.27, "rev-vdW-DF2": 0.9, "RPBE": 1.55}, {"member": "COF₂", "r²SCAN+rVV10": 1.6, "HSE06-D3(BJ)": 2.07, "rev-vdW-DF2": 1.39, "RPBE": 1.99}, {"member": "ClF₃", "note": "A path with no barrier was found. The rise from the adsorbed complex is unknown."}, {"member": "Cl₂", "note": "No saddle was found.", "r²SCAN+rVV10": 0.0}, {"member": "F₂", "note": "No saddle was found.", "r²SCAN+rVV10": 0.0}, {"member": "NF₃", "note": "Its own record lists a doubt.", "r²SCAN+rVV10": 0.27, "HSE06-D3(BJ)": 0.59, "rev-vdW-DF2": 0.16, "RPBE": 0.56}, {"member": "O₂", "note": "Its own record lists a doubt. Its path leads to O (on 1 Mo and 1 S) + O (on 3 Mo), in a form 0.99 eV above the lowest product found in r²SCAN+rVV10. The barrier to that one wasn't calculated.", "r²SCAN+rVV10": 1.05, "HSE06-D3(BJ)": 1.38, "rev-vdW-DF2": 0.88, "RPBE": 0.89}, {"member": "PF₃", "r²SCAN+rVV10": 1.46, "HSE06-D3(BJ)": 1.68, "rev-vdW-DF2": 1.33, "RPBE": 2.09}, {"member": "SF₄", "note": "Its own record lists a doubt.", "r²SCAN+rVV10": 0.62, "HSE06-D3(BJ)": 0.8, "rev-vdW-DF2": 0.61, "RPBE": 1.4}, {"member": "SF₆", "r²SCAN+rVV10": 0.91, "HSE06-D3(BJ)": 1.35, "rev-vdW-DF2": 0.53, "RPBE": 1.16}, {"member": "SOCl₂", "note": "Its own record lists a doubt.", "r²SCAN+rVV10": 0.23, "HSE06-D3(BJ)": 0.3, "rev-vdW-DF2": 0.12, "RPBE": 0.65}, {"member": "XeF₂", "note": "No saddle was found.", "r²SCAN+rVV10": 0.0}], "agreement": {"margin": 0.03, "all methods but RPBE": {"on_each_member's_sign": {"agree": 9, "disagree": 0}, "on_each_pair's_order": {"agree": 30, "disagree": 3, "too_close_to_tell": 3}}, "all methods": {"on_each_member's_sign": {"agree": 9, "disagree": 0}, "on_each_pair's_order": {"agree": 26, "disagree": 9, "too_close_to_tell": 1}}, "HSE06-D3(BJ) against r²SCAN+rVV10": {"on_each_member's_sign": {"agree": 9, "disagree": 0}, "on_each_pair's_order": {"agree": 33, "disagree": 1, "too_close_to_tell": 2}, "mean_difference": 0.259, "mean_absolute_difference_as_percent_of_the_mean_size": 29.8, "mean_absolute_difference_in_changes_between_members_as_percent_of_their_mean_size": 34.0}, "rev-vdW-DF2 against r²SCAN+rVV10": {"on_each_member's_sign": {"agree": 9, "disagree": 0}, "on_each_pair's_order": {"agree": 33, "disagree": 2, "too_close_to_tell": 1}, "mean_difference": -0.133, "mean_absolute_difference_as_percent_of_the_mean_size": 15.2, "mean_absolute_difference_in_changes_between_members_as_percent_of_their_mean_size": 22.7}, "RPBE against r²SCAN+rVV10": {"on_each_member's_sign": {"agree": 9, "disagree": 0}, "on_each_pair's_order": {"agree": 28, "disagree": 8}, "mean_difference": 0.434, "mean_absolute_difference_as_percent_of_the_mean_size": 53.6, "mean_absolute_difference_in_changes_between_members_as_percent_of_their_mean_size": 60.0}}}, {"quantity": "the saddle's energy from the gas, in eV", "methods_and_checks": ["Plane-wave PAW DFT on slabs in VASP 6.6.1, with no zero-point terms. A learned potential proposed the structures, r²SCAN+rVV10 converged them, and any other method is a single point on those. This sort of step hasn't been checked against measurements. Where 17 saddles from the same search were set against experiments, mostly for small molecules on silicon and metals, r²SCAN+rVV10's energy from the gas was off by 0.38 eV on average (70% of their mean size), and too low in 16. These checks, and any counts of repeated searches, are from calculations in our DFT code, another code. The quickest 26 of 28 steps that were searched afresh in both codes had the same sort of outcome, though in one a search found only a part of the path. Their r²SCAN+rVV10 barriers and other energies differed by a mean 0.018 eV (under 2%), and by at most 0.05 eV but for two reaction energies (0.13 and 0.28 eV), whose searches probably found different products. The other 2 weren't compared. RPBE has no dispersion term, so can put a state that dispersion binds, as it does a large adsorbed molecule, far too high. The methods' agreement is therefore also counted without it."], "members": [{"member": "Br₂", "note": "A path with no barrier was found. At the path's end the molecule's bond is only stretched, by 30%. Its full parting wasn't followed, and may have a barrier, and a much lower product."}, {"member": "CF₃I", "note": "No saddle was found, and the barrier is unknown."}, {"member": "CH₃Cl", "r²SCAN+rVV10": 0.51, "HSE06-D3(BJ)": 0.41, "rev-vdW-DF2": 0.37, "RPBE": 1.51}, {"member": "CH₃F", "note": "Its path leads to CH₃ (near the surface, with no covalent bond to it) + F (on 2 Mo), in a form 0.51 eV above the lowest product found in r²SCAN+rVV10. The barrier to that one wasn't calculated.", "r²SCAN+rVV10": 0.71, "HSE06-D3(BJ)": 1.03, "rev-vdW-DF2": 0.69, "RPBE": 1.55}, {"member": "COF₂", "r²SCAN+rVV10": 1.33, "HSE06-D3(BJ)": 1.8, "rev-vdW-DF2": 1.17, "RPBE": 1.99}, {"member": "ClF₃", "note": "A path with no barrier was found."}, {"member": "Cl₂", "note": "A path with no barrier was found."}, {"member": "F₂", "note": "A path with no barrier was found."}, {"member": "NF₃", "note": "Its own record lists a doubt.", "r²SCAN+rVV10": 0.04, "HSE06-D3(BJ)": 0.41, "rev-vdW-DF2": -0.02, "RPBE": 0.56}, {"member": "O₂", "note": "Its own record lists a doubt. Its path leads to O (on 1 Mo and 1 S) + O (on 3 Mo), in a form 0.99 eV above the lowest product found in r²SCAN+rVV10. The barrier to that one wasn't calculated.", "r²SCAN+rVV10": -1.18, "HSE06-D3(BJ)": -0.67, "rev-vdW-DF2": -1.42, "RPBE": -0.21}, {"member": "PF₃", "r²SCAN+rVV10": 1.21, "HSE06-D3(BJ)": 1.36, "rev-vdW-DF2": 1.1, "RPBE": 2.09}, {"member": "SF₄", "note": "Its own record lists a doubt.", "r²SCAN+rVV10": 0.29, "HSE06-D3(BJ)": 0.42, "rev-vdW-DF2": 0.31, "RPBE": 1.4}, {"member": "SF₆", "r²SCAN+rVV10": 0.61, "HSE06-D3(BJ)": 1.0, "rev-vdW-DF2": 0.25, "RPBE": 1.16}, {"member": "SOCl₂", "note": "Its own record lists a doubt.", "r²SCAN+rVV10": -0.17, "HSE06-D3(BJ)": -0.26, "rev-vdW-DF2": -0.28, "RPBE": 0.65}, {"member": "XeF₂", "note": "A path with no barrier was found."}], "agreement": {"margin": 0.03, "all methods but RPBE": {"on_each_member's_sign": {"agree": 8, "disagree": 0, "too_close_to_tell": 1}, "on_each_pair's_order": {"agree": 30, "disagree": 2, "too_close_to_tell": 4}}, "all methods": {"on_each_member's_sign": {"agree": 7, "disagree": 1, "too_close_to_tell": 1}, "on_each_pair's_order": {"agree": 28, "disagree": 4, "too_close_to_tell": 4}}, "HSE06-D3(BJ) against r²SCAN+rVV10": {"on_each_member's_sign": {"agree": 9, "disagree": 0}, "on_each_pair's_order": {"agree": 32, "disagree": 0, "too_close_to_tell": 4}, "mean_difference": 0.239, "mean_absolute_difference_as_percent_of_the_mean_size": 41.8, "mean_absolute_difference_in_changes_between_members_as_percent_of_their_mean_size": 30.7}, "rev-vdW-DF2 against r²SCAN+rVV10": {"on_each_member's_sign": {"agree": 8, "disagree": 0, "too_close_to_tell": 1}, "on_each_pair's_order": {"agree": 34, "disagree": 2}, "mean_difference": -0.131, "mean_absolute_difference_as_percent_of_the_mean_size": 20.2, "mean_absolute_difference_in_changes_between_members_as_percent_of_their_mean_size": 15.2}, "RPBE against r²SCAN+rVV10": {"on_each_member's_sign": {"agree": 8, "disagree": 1}, "on_each_pair's_order": {"agree": 32, "disagree": 4}, "mean_difference": 0.817, "mean_absolute_difference_as_percent_of_the_mean_size": 121.5, "mean_absolute_difference_in_changes_between_members_as_percent_of_their_mean_size": 27.7}}}, {"quantity": "the reaction energy, in eV", "methods_and_checks": ["Plane-wave PAW DFT on slabs in VASP 6.6.1, with no zero-point terms. A learned potential proposed the structures, r²SCAN+rVV10 converged them, and any other method is a single point on those. This sort of step hasn't been checked against measurements. Where 17 saddles from the same search were set against experiments, mostly for small molecules on silicon and metals, r²SCAN+rVV10's energy from the gas was off by 0.38 eV on average (70% of their mean size), and too low in 16. These checks, and any counts of repeated searches, are from calculations in our DFT code, another code. The quickest 26 of 28 steps that were searched afresh in both codes had the same sort of outcome, though in one a search found only a part of the path. Their r²SCAN+rVV10 barriers and other energies differed by a mean 0.018 eV (under 2%), and by at most 0.05 eV but for two reaction energies (0.13 and 0.28 eV), whose searches probably found different products. The other 2 weren't compared. RPBE has no dispersion term, so can put a state that dispersion binds, as it does a large adsorbed molecule, far too high. The methods' agreement is therefore also counted without it. A member's note names its product. In a plain one just one of the gas's bonds has parted, no halogen has taken the site of one of the surface's anions, and no two of those have bonded. A product that has reacted further can lie far lower, and so doesn't compare with plain ones."], "members": [{"member": "Br₂", "note": "At the path's end the molecule's bond is only stretched, by 30%. Its full parting wasn't followed, and may have a barrier, and a much lower product. Its path ends as Br (held as an anion, with a Bader charge of -0.5, near the surface but with no covalent bond to it) + Br (on 3 Mo).", "r²SCAN+rVV10": -2.07, "HSE06-D3(BJ)": -2.41, "rev-vdW-DF2": -2.12, "RPBE": -0.86}, {"member": "CF₃I", "note": "The path's own product is lower, but only has the bond stretched, for -0.01 eV in r²SCAN+rVV10, and the value is to the lowest product found in which it has parted. The lowest product found with no other bond of the gas parted is CF₃ + I.", "r²SCAN+rVV10": 0.4, "HSE06-D3(BJ)": -0.08, "rev-vdW-DF2": 0.2, "RPBE": 1.62}, {"member": "CH₃Cl", "note": "Its path ends as CH₃ (near the surface, with no covalent bond to it) + Cl (on 3 Mo). It's to the lowest product found, which is at another bond or site than the path. The path's own is +0.23 eV in r²SCAN+rVV10. The lowest product found with no other bond of the gas parted is CH₃ (on 1 S) + Cl (on 2 Mo).", "r²SCAN+rVV10": -0.16, "HSE06-D3(BJ)": -0.51, "rev-vdW-DF2": -0.11, "RPBE": 1.1}, {"member": "CH₃F", "note": "Its path ends as CH₃ (near the surface, with no covalent bond to it) + F (on 2 Mo). It's to the lowest product found, which is at another bond or site than the path. The path's own is +0.14 eV in r²SCAN+rVV10. The lowest product found with no other bond of the gas parted is CH₃ (on 1 S) + F (on 2 Mo).", "r²SCAN+rVV10": -0.37, "HSE06-D3(BJ)": -0.35, "rev-vdW-DF2": -0.18, "RPBE": 0.73}, {"member": "COF₂", "note": "Its path ends as COF (near the surface, with no covalent bond to it) + F (on 3 Mo). It's to the lowest product found, which is at another bond or site than the path. The path's own is +0.76 eV in r²SCAN+rVV10. The lowest product found with no other bond of the gas parted is COF (on 1 S) + F (on 2 Mo).", "r²SCAN+rVV10": 0.55, "HSE06-D3(BJ)": 0.74, "rev-vdW-DF2": 0.61, "RPBE": 1.51}, {"member": "ClF₃", "note": "Its path ends as ClF₂ (near the surface, with no covalent bond to it) + F (on 3 Mo), where the ClF₂ is held as an anion, with a Bader charge of -0.8.", "r²SCAN+rVV10": -4.15, "HSE06-D3(BJ)": -3.82, "rev-vdW-DF2": -3.94, "RPBE": -2.85}, {"member": "Cl₂", "note": "Its path ends as Cl (held as an anion, with a Bader charge of -0.6, near the surface but with no covalent bond to it) + Cl (on 3 Mo).", "r²SCAN+rVV10": -2.43, "HSE06-D3(BJ)": -2.51, "rev-vdW-DF2": -2.42, "RPBE": -1.24}, {"member": "F₂", "note": "Its path ends as F (on 1 S) + F (on 3 Mo). It's to the lowest product found, which is at another bond or site than the path. The path's own is -4.81 eV in r²SCAN+rVV10. r²SCAN+rVV10 chose that product, and in RPBE the record's other one is lower. The lowest product found is F (on 1 Mo) + F (on 2 Mo).", "r²SCAN+rVV10": -5.13, "HSE06-D3(BJ)": -4.81, "rev-vdW-DF2": -4.79, "RPBE": -3.68}, {"member": "NF₃", "note": "Its own record lists a doubt. Its path ends as F (on 2 Mo) + NF₂ (near the surface, with no covalent bond to it).", "r²SCAN+rVV10": -2.11, "HSE06-D3(BJ)": -1.97, "rev-vdW-DF2": -1.65, "RPBE": -1.01}, {"member": "O₂", "note": "Its own record lists a doubt. Its path ends as O (on 1 Mo and 1 S) + O (on 3 Mo). It's to the lowest product found, which is at another bond or site than the path. The path's own is -3.90 eV in r²SCAN+rVV10. The lowest product found is O (on 1 S) + O (on 3 Mo).", "r²SCAN+rVV10": -4.89, "HSE06-D3(BJ)": -4.63, "rev-vdW-DF2": -4.79, "RPBE": -3.87}, {"member": "PF₃", "note": "Its path ends as F (on 2 Mo) + PF₂ (near the surface, with no covalent bond to it).", "r²SCAN+rVV10": 0.91, "HSE06-D3(BJ)": 0.91, "rev-vdW-DF2": 1.09, "RPBE": 1.82}, {"member": "SF₄", "note": "Its own record lists a doubt. Its path ends as F (on 3 Mo) + SF₃ (near the surface, with no covalent bond to it).", "r²SCAN+rVV10": -0.77, "HSE06-D3(BJ)": -0.51, "rev-vdW-DF2": -0.73, "RPBE": 0.12}, {"member": "SF₆", "note": "Its path ends as F (on 3 Mo) + SF₅ (near the surface, with no covalent bond to it), where the SF₅ is held as an anion, with a Bader charge of -0.8.", "r²SCAN+rVV10": -1.06, "HSE06-D3(BJ)": -0.63, "rev-vdW-DF2": -1.47, "RPBE": -0.36}, {"member": "SOCl₂", "note": "Its own record lists a doubt. Its path ends as Cl (on 3 Mo) + SOCl (near the surface, with no covalent bond to it).", "r²SCAN+rVV10": -1.22, "HSE06-D3(BJ)": -1.65, "rev-vdW-DF2": -1.08, "RPBE": 0.07}, {"member": "XeF₂", "note": "Its path ends as F (on 3 Mo) + XeF (near the surface, with no covalent bond to it).", "r²SCAN+rVV10": -2.22, "HSE06-D3(BJ)": -2.17, "rev-vdW-DF2": -1.87, "RPBE": -1.23}], "agreement": {"margin": 0.03, "all methods but RPBE": {"on_each_member's_sign": {"agree": 14, "disagree": 1}, "on_each_pair's_order": {"agree": 99, "disagree": 4, "too_close_to_tell": 2}}, "all methods": {"on_each_member's_sign": {"agree": 10, "disagree": 5}, "on_each_pair's_order": {"agree": 97, "disagree": 6, "too_close_to_tell": 2}}, "HSE06-D3(BJ) against r²SCAN+rVV10": {"on_each_member's_sign": {"agree": 14, "disagree": 1}, "on_each_pair's_order": {"agree": 101, "disagree": 3, "too_close_to_tell": 1}, "mean_difference": 0.0213, "mean_absolute_difference_as_percent_of_the_mean_size": 12.9, "mean_absolute_difference_in_changes_between_members_as_percent_of_their_mean_size": 15.7}, "rev-vdW-DF2 against r²SCAN+rVV10": {"on_each_member's_sign": {"agree": 15, "disagree": 0}, "on_each_pair's_order": {"agree": 101, "disagree": 3, "too_close_to_tell": 1}, "mean_difference": 0.098, "mean_absolute_difference_as_percent_of_the_mean_size": 9.8, "mean_absolute_difference_in_changes_between_members_as_percent_of_their_mean_size": 11.1}, "RPBE against r²SCAN+rVV10": {"on_each_member's_sign": {"agree": 11, "disagree": 4}, "on_each_pair's_order": {"agree": 101, "disagree": 3, "too_close_to_tell": 1}, "mean_difference": 1.11, "mean_absolute_difference_as_percent_of_the_mean_size": 58.3, "mean_absolute_difference_in_changes_between_members_as_percent_of_their_mean_size": 10.3}}}, {"quantity": "the adsorption energy, in eV", "methods_and_checks": ["Plane-wave PAW DFT on slabs in VASP 6.6.1, with no zero-point terms. A learned potential proposed the structures, r²SCAN+rVV10 converged them, and any other method is a single point on those. This sort of step hasn't been checked against measurements. Where 17 saddles from the same search were set against experiments, mostly for small molecules on silicon and metals, r²SCAN+rVV10's energy from the gas was off by 0.38 eV on average (70% of their mean size), and too low in 16. These checks, and any counts of repeated searches, are from calculations in our DFT code, another code. The quickest 26 of 28 steps that were searched afresh in both codes had the same sort of outcome, though in one a search found only a part of the path. Their r²SCAN+rVV10 barriers and other energies differed by a mean 0.018 eV (under 2%), and by at most 0.05 eV but for two reaction energies (0.13 and 0.28 eV), whose searches probably found different products. The other 2 weren't compared. RPBE has no dispersion term, so can put a state that dispersion binds, as it does a large adsorbed molecule, far too high. The methods' agreement is therefore also counted without it."], "members": [{"member": "CF₃I", "r²SCAN+rVV10": -0.37, "HSE06-D3(BJ)": -0.53, "rev-vdW-DF2": -0.36, "RPBE": 0.2}, {"member": "CH₃Cl", "r²SCAN+rVV10": -0.29, "HSE06-D3(BJ)": -0.37, "rev-vdW-DF2": -0.28, "RPBE": 0.14}, {"member": "CH₃F", "r²SCAN+rVV10": -0.25, "HSE06-D3(BJ)": -0.24, "rev-vdW-DF2": -0.22, "RPBE": 0.13}, {"member": "COF₂", "r²SCAN+rVV10": -0.27, "HSE06-D3(BJ)": -0.27, "rev-vdW-DF2": -0.23, "RPBE": 0.13}, {"member": "ClF₃", "r²SCAN+rVV10": -0.42, "HSE06-D3(BJ)": -0.32, "rev-vdW-DF2": -0.46, "RPBE": 0.04}, {"member": "NF₃", "note": "Its own record lists a doubt.", "r²SCAN+rVV10": -0.22, "HSE06-D3(BJ)": -0.17, "rev-vdW-DF2": -0.18, "RPBE": 0.12}, {"member": "O₂", "note": "Its own record lists a doubt.", "r²SCAN+rVV10": -2.23, "HSE06-D3(BJ)": -2.04, "rev-vdW-DF2": -2.3, "RPBE": -1.1}, {"member": "PF₃", "r²SCAN+rVV10": -0.25, "HSE06-D3(BJ)": -0.33, "rev-vdW-DF2": -0.23, "RPBE": 0.12}, {"member": "SF₄", "note": "Its own record lists a doubt.", "r²SCAN+rVV10": -0.32, "HSE06-D3(BJ)": -0.38, "rev-vdW-DF2": -0.3, "RPBE": 0.18}, {"member": "SF₆", "r²SCAN+rVV10": -0.31, "HSE06-D3(BJ)": -0.34, "rev-vdW-DF2": -0.27, "RPBE": 0.14}, {"member": "SOCl₂", "note": "Its own record lists a doubt.", "r²SCAN+rVV10": -0.41, "HSE06-D3(BJ)": -0.56, "rev-vdW-DF2": -0.4, "RPBE": 0.24}], "agreement": {"margin": 0.03, "all methods but RPBE": {"on_each_member's_sign": {"agree": 11, "disagree": 0}, "on_each_pair's_order": {"agree": 38, "disagree": 4, "too_close_to_tell": 13}}, "all methods": {"on_each_member's_sign": {"agree": 1, "disagree": 10}, "on_each_pair's_order": {"agree": 13, "disagree": 23, "too_close_to_tell": 19}}, "HSE06-D3(BJ) against r²SCAN+rVV10": {"on_each_member's_sign": {"agree": 11, "disagree": 0}, "on_each_pair's_order": {"agree": 38, "disagree": 3, "too_close_to_tell": 14}, "mean_difference": -0.0191, "mean_absolute_difference_as_percent_of_the_mean_size": 17.0, "mean_absolute_difference_in_changes_between_members_as_percent_of_their_mean_size": 29.5}, "rev-vdW-DF2 against r²SCAN+rVV10": {"on_each_member's_sign": {"agree": 11, "disagree": 0}, "on_each_pair's_order": {"agree": 45, "disagree": 0, "too_close_to_tell": 10}, "mean_difference": 0.01, "mean_absolute_difference_as_percent_of_the_mean_size": 6.2, "mean_absolute_difference_in_changes_between_members_as_percent_of_their_mean_size": 8.8}, "RPBE against r²SCAN+rVV10": {"on_each_member's_sign": {"agree": 1, "disagree": 10}, "on_each_pair's_order": {"agree": 18, "disagree": 18, "too_close_to_tell": 19}, "mean_difference": 0.516, "mean_absolute_difference_as_percent_of_the_mean_size": 106.4, "mean_absolute_difference_in_changes_between_members_as_percent_of_their_mean_size": 51.3}}}]}